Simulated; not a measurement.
{"formula": "Zn3WN4", "space_group": "Pmn2_1", "property": "doping limits", "method": {"name": "r²SCAN supercells of the charged native defects, at one k-point, corrected for their size, and set against HSE06's band edges", "program": "VASP 6.6.1, with our DFT code for the band edges and the permittivity, and pydefect 0.10.1 for the correction", "known_error": "Where two crystals' limits differed by 0.75 eV or more, the one with the lower value had reached the higher measured carrier density in 26 of 26 p-type pairs, mostly against three oxides, and 36 of 47 n-type ones, and in wide gaps the limits can be too hopeful by 0.7 eV or more."}, "notes": ["The limits are from vacancies of Zn, W and N; the vacancy of a whole WN₄ ion; interstitial Zn, W and N; the antisites N on Zn, N on W, Zn on N, W on N, W on Zn and Zn on W. Net charges are in brackets, with any spin. With its electrons paired, each is taken at its usual charges, or, if it has none, at growing charges of both signs, up to one that is too great for it, and beyond 4 only as far as its ions' full charges lead. Unpaired electrons are tried where one of those states has a level for them. A listed state needn't be the defect's stable one anywhere in the gap, and at a high charge may include carriers that the host traps beside it. No molecular ion was calculated as an interstitial. The supercell has 64 atoms, and its images lie 10.1 Å apart. There, at one mean-value k-point, away from Γ, VASP relaxed 160 defect structures with PBEsol, and then, with r²SCAN, each defect's best at each charge that it held. A relaxation stops, often at its first step in the second functional, once it is predicted to gain under 4 meV more in the first or 8 meV in the second, and that gain is counted. One that runs out of steps may have up to 50 meV left. The size correction (after Kumagai and Oba) uses a static permittivity of 11.4 to 13.6 by axis.", "A limit is the Fermi level at which the first of these native defects costs nothing, and says nothing of whether a dopant dissolves or is shallow.", "The remaining notes are on the crystal's structure and ground state.", "The gap in r²SCAN is typically 20 to 30% too narrow, by our tests."], "structure": {"cell": {"a": 6.514, "b": 5.634, "c": 5.309}, "sites": [["Zn", "2a", 0, 0.1676, 0], ["Zn", "4b", 0.2487, 0.3324, 0.4993], ["W", "2a", 0, 0.83, 0.5], ["N", "2a", 0, 0.1433, 0.6163], ["N", "2a", 0, 0.8292, 0.1498], ["N", "4b", 0.2366, 0.6735, 0.6159]], "relaxed_in": "r²SCAN", "starting_structure": "a calculated one from the Materials Project"}, "values": {"host_band_gap_eV": 3.84, "p_type_limit_above_valence_band_eV": 0.92, "n_type_limit_below_conduction_band_eV": 0.47, "growth_for_these_limits": "the one that needs the least gas"}, "ground_state": {"method": "r²SCAN", "program": "our DFT code", "energy_above_hull_meV_per_atom": 0, "magnetic_order": "none"}, "notes_on_the_results": {"notes": ["Aligned by the mean electrostatic potential, HSE06's valence-band top lies 0.57 eV below r²SCAN's, and its conduction-band bottom 0.25 eV above r²SCAN's, whose gap is 3.02 eV with the supercell's settings. These values leave out spin–orbit coupling, which hardly changes the ground state's gap. HSE06 can make a gap this wide too narrow, and both limits too hopeful. In our tests the limits were up to 0.7 eV too hopeful in main-group oxides and nitrides, and the gaps fell shortest in salts, while those of titanates and a tantalate were about right. The chemical potentials are bounded by the crystal's competing phases, calculated in our DFT code with r²SCAN at 0 K, and by N₂ at 1000 K and 1 bar, with free energies from CODATA and the NIST-JANAF tables. Any lower form of its own formula is ignored.", "p-type limit: 0.92 eV, counted from the valence-band top into the gap. With the Fermi level there, W on Zn (4+) costs nothing. This is with chemical potentials, counted from the elements at 0 K, of 0.00 eV for Zn, −0.23 eV for W and −0.78 eV for N, in equilibrium with elemental Zn and solid W₂N₃ from the Materials Project. By these energies the crystal can't form from N₂ at 1000 K and 1 bar (−1.03 eV for N), so the growth that needs the least of that gas is taken, whether or not it is the best. For p-type doping it is usually the worst.", "In that growth, with the Fermi level at the valence-band top, the formation energies, in the order in which the donors would pin it, are −3.67 eV for W on Zn (4+), −2.59 eV for W on Zn (3+, spin 1/2), −0.76 eV for interstitial Zn (2+), −1.06 eV for Zn on N (3+), −2.07 eV for the WN₄ vacancy (6+), −1.25 eV for the WN₄ vacancy (5+, spin 1/2), −1.12 eV for interstitial W (6+), −0.86 eV for interstitial W (5+, spin 1/2), −0.31 eV for the N vacancy (2+, spin 1/2), −0.84 eV for W on N (6+, spin 1/2), −0.22 eV for the N vacancy (3+), −0.35 eV for W on N (5+, spin 1), −0.24 eV for W on N (7+), 0.16 eV for the N vacancy (+), 0.70 eV for W on N (4+, spin 1/2), 0.47 eV for Zn on N (2+, spin 1/2), 1.70 eV for W on N (3+, spin 1), 1.71 eV for interstitial N (3+), 1.94 eV for interstitial N (2+, spin 1/2), 3.69 eV for N on Zn (3+), 3.46 eV for W on N (2+, spin 1/2), 1.88 eV for Zn on N (+), 1.91 eV for interstitial Zn (+, spin 1/2), 4.58 eV for N on Zn (2+, spin 1/2), 2.51 eV for interstitial N (+), 10.49 eV for N on W (3+), 8.25 eV for N on W (2+, spin 1/2), 5.27 eV for N on Zn (+), 5.39 eV for W on N (+) and 9.12 eV for N on W (+, spin 1). Where a defect costs more at a greater charge, by these energies it never takes that charge with the Fermi level in the gap. W on Zn (4+) has 4 N at 1.88 Å, where Zn had 4 N at 2.03 Å.", "n-type limit: 0.47 eV, counted from the conduction-band bottom into the gap. With the Fermi level there, the Zn vacancy (2−) costs nothing. This is in the same growth.", "In that growth, with the Fermi level at the conduction-band bottom, the formation energies, in the order in which the acceptors would pin it, are −0.95 eV for the Zn vacancy (2−), 0.43 eV for Zn on W (4−), 0.76 eV for the N vacancy (3−), 0.89 eV for the N vacancy (2−, spin 1/2), 1.39 eV for Zn on W (3−, spin 1/2), 2.02 eV for N on Zn (3−), 2.43 eV for interstitial N (3−), 5.38 eV for the W vacancy (6−), 5.10 eV for the W vacancy (5−, spin 1/2), 3.20 eV for Zn on N (3−), 6.56 eV for N on W (5−), 2.64 eV for N on Zn (2−, spin 1/2), 5.68 eV for N on W (4−, spin 1/2), 1.55 eV for the N vacancy (−), 3.47 eV for interstitial N (2−, spin 1/2), 3.48 eV for Zn on N (2−, spin 1/2), 5.77 eV for W on N (3−), 5.95 eV for N on W (3−), 2.62 eV for interstitial N (−), 5.98 eV for W on N (2−, spin 1/2), 6.21 eV for N on W (2−, spin 1/2), 3.79 eV for Zn on N (−), 5.50 eV for N on Zn (−), 6.53 eV for W on N (−) and 6.76 eV for N on W (−). Where a defect costs more at a greater charge, by these energies it never takes that charge with the Fermi level in the gap. Around the Zn vacancy (2−), its 4 nearest N (at first 2.03 to 2.07 Å away) move about 0.2 Å outwards.", "Zn on N (5+) and Zn on N (4+) are left out, since each doesn't hold that charge here, and takes electrons from the valence band or from distant atoms. N on Zn (5−), N on Zn (4−), N on W (7−) and N on W (6−) are left out, since each doesn't hold that charge here, and gives electrons to the conduction band or to distant atoms. Whether a defect holds a charge was tested only in PBEsol or r²SCAN, so a state that is left out might be held with the Fermi level between r²SCAN's band edge and HSE06's. A hole or an electron in a wide orbital that is made of a band's own states is taken to move with that band's edge from r²SCAN to HSE06. The formation energies above include that change, which is 2.29 eV for N on W (3+) and 0.57 eV for N on W (2+, spin 1/2)."]}, "run_times": {"this_property": ["Our DFT code, r²SCAN single point (16 atoms, 48 k-points): 11 s on 4 vCPUs (AMD EPYC).", "Our DFT code, HSE06 single point with band energies (16 atoms, 54 k-points, bands at 6 k-points): 1.8 min on 16 vCPUs (AMD EPYC).", "Our DFT code, r²SCAN single point with band energies (16 atoms, 108 k-points, bands at 4 k-points): 21 s on 4 vCPUs (AMD EPYC).", "Our DFT code, r²SCAN DFPT Γ-point phonons, permittivity and Born charges with their ground state (16 atoms, 48 k-points, further k-points of its own for the field's response): 45 s on 16 vCPUs (AMD EPYC).", "pydefect, finite-size charge corrections, 218 runs: 2 to 4 s each on 4 vCPUs, summing to 8.8 min.", "Its runs, timed or not, include those on the perfect crystal, and any on an element, but not those behind its hull of competing phases."]}}